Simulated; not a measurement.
{"material": "amorphous B₀.₆Ta₀.₄O₁.₉ on GaN", "family": "amorphous insulators on GaN and silicon carbide", "design": {"channel": "GaN", "host": "B", "guest": "Ta", "share": 0.4, "nitrogen": 0}, "what": "one periodic stack of amorphous B₀.₆Ta₀.₄O₁.₉ and GaN(0001), with two interfaces", "formula": "Ga120Ta16B24H18N120O85", "method": "Quenched from the melt with the learned potential PET-MAD, and partly relaxed in r²SCAN with the channel's inner planes held. The barriers use this stack's line-up, HSE06 edges for the channel, and dielectric-dependent PBE0 edges for the vibrating glass. The channel is two mirrored halves, whose backs are capped with hydrogen and face each other across a gap.", "check_against_measurements": {"summary": "Barriers for holes were compared with 18 photoemission values from three groups, mostly of simple oxides on GaN. A change of insulator within one group's values was 0.63 eV off, against 1.03 eV for predicting no change, but among the metal oxides alone it was hardly better than predicting no change. Barriers for electrons failed the same check (1.6 eV off, no better than no change), and oxynitrides, the interface's own dipole and the other properties are unchecked.", "properties": {"barrier for holes": {"bar": "missed, with an error in a change of 0.63 eV, where 0.5 was allowed and predicting no change gives 1.03", "least_change_taken_as_resolved": "0.65 eV"}}, "failed": {"barrier for electrons": "an error in a change of 1.63 eV, against a bar of 0.50 and 1.60 for predicting no change"}}, "known_limit": "Against 12 measured cases on GaN and SiC, ten of this method's conduction edges were within about 0.8 eV, as often high as low. MgO's was about 3 eV too low, and that of an oxide of Al and Ti 1.5 eV too high. So a change in the barrier for electrons between insulators was no better than predicting none.", "caveats": ["By our own rule, a cell is partly crystallised if its cations' strongest Bragg peak is over half a perfect crystal's. Glassy ones have 0.15 to 0.4 of it, and some lie between.", "The hybrid's gaps of these glasses can miss those of real films by about 2 eV either way. Silica's is 9.9 eV against a measured 8.9 (Afanas'ev and Stesmans, 2000), and MgO's barriers on GaN are 2.3 eV for holes and 0.1 for electrons, against a measured 1.2 and 2.8 (Supardan and colleagues, 2019)."], "quench_ps": 14.4, "partly_crystallised": false, "strongest_bragg_peak_of_the_cations": 0.238, "barriers_ev": {"electrons": 1.453, "holes": 2.163}, "r2scan_gap_at_one_k_point_ev": 2.239, "largest_force_left_ev_angstrom": 0.955, "structure_from_learned_potential": {"lattice_angstrom": [[9.567, 5.524, 0.0], [-9.567, 5.524, 0.0], [0.0, 0.0, 47.795]], "sites_fractional": [["Ga", 0.9999, 0.5044, 0.5862], ["Ga", 0.1643, 0.8348, 0.5859], ["Ga", 0.9931, 0.997, 0.5876], ["Ga", 0.1595, 0.3375, 0.5878], ["Ga", 0.3281, 0.6661, 0.585], ["Ga", 0.3329, 0.1696, 0.5851], ["Ga", 0.4886, 0.4942, 0.5895], ["Ga", 0.6709, 0.8344, 0.5877], ["Ga", 0.4979, 0.9997, 0.5802], ["Ga", 0.6655, 0.3389, 0.5865], ["Ga", 0.8335, 0.6658, 0.588], ["Ga", 0.834, 0.1697, 0.5864], ["N", 0.1656, 0.6697, 0.5716], ["N", 0.3314, 0.9997, 0.5725], ["N", 0.1622, 0.1684, 0.5754], ["N", 0.328, 0.4981, 0.5732], ["N", 0.5017, 0.8335, 0.5742], ["N", 0.4979, 0.3356, 0.5731], ["N", 0.6609, 0.66, 0.5756], ["N", 0.8306, 0.0024, 0.5727], ["N", 0.6646, 0.1687, 0.5742], ["N", 0.8327, 0.5005, 0.5726], ["N", 0.9974, 0.8361, 0.5726], ["N", 0.9963, 0.3373, 0.5724], ["Ga", 0.1659, 0.6667, 0.532], ["Ga", 0.3311, 0.9992, 0.5315], ["Ga", 0.1648, 0.1668, 0.5335], ["Ga", 0.3328, 0.4987, 0.5329], ["Ga", 0.5007, 0.8316, 0.5322], ["Ga", 0.5003, 0.3348, 0.5328], ["Ga", 0.6659, 0.6646, 0.5339], ["Ga", 0.8333, 0.0001, 0.5327], ["Ga", 0.6686, 0.1691, 0.5323], ["Ga", 0.8342, 0.5009, 0.5326], ["Ga", 0.999, 0.8336, 0.5327], ["Ga", 0.0002, 0.3347, 0.5324], ["N", 0.0, 0.5, 0.5193], ["N", 0.1667, 0.8333, 0.5193], ["N", 0.0, 0.0, 0.5193], ["N", 0.1667, 0.3333, 0.5193], ["N", 0.3333, 0.6667, 0.5193], ["N", 0.3333, 0.1667, 0.5193], ["N", 0.5, 0.5, 0.5193], ["N", 0.6667, 0.8333, 0.5193], ["N", 0.5, 0.0, 0.5193], ["N", 0.6667, 0.3333, 0.5193], ["N", 0.8333, 0.6667, 0.5193], ["N", 0.8333, 0.1667, 0.5193], ["Ga", 0.0, 0.5, 0.4784], ["Ga", 0.1667, 0.8333, 0.4784], ["Ga", 0.0, 0.0, 0.4784], ["Ga", 0.1667, 0.3333, 0.4784], ["Ga", 0.3333, 0.6667, 0.4784], ["Ga", 0.3333, 0.1667, 0.4784], ["Ga", 0.5, 0.5, 0.4784], ["Ga", 0.6667, 0.8333, 0.4784], ["Ga", 0.5, 0.0, 0.4784], ["Ga", 0.6667, 0.3333, 0.4784], ["Ga", 0.8333, 0.6667, 0.4784], ["Ga", 0.8333, 0.1667, 0.4784], ["N", 0.1667, 0.6667, 0.465], ["N", 0.3333, 1.0, 0.465], ["N", 0.1667, 0.1667, 0.465], ["N", 0.3333, 0.5, 0.465], ["N", 0.5, 0.8333, 0.465], ["N", 0.5, 0.3333, 0.465], ["N", 0.6667, 0.6667, 0.465], ["N", 0.8333, 1.0, 0.465], ["N", 0.6667, 0.1667, 0.465], ["N", 0.8333, 0.5, 0.465], ["N", 0.0, 0.8333, 0.465], ["N", 1.0, 0.3333, 0.465], ["Ga", 0.1667, 0.6667, 0.424], ["Ga", 0.3333, 1.0, 0.424], ["Ga", 0.1667, 0.1667, 0.424], ["Ga", 0.3333, 0.5, 0.424], ["Ga", 0.5, 0.8333, 0.424], ["Ga", 0.5, 0.3333, 0.424], ["Ga", 0.6667, 0.6667, 0.424], ["Ga", 0.8333, 1.0, 0.424], ["Ga", 0.6667, 0.1667, 0.424], ["Ga", 0.8333, 0.5, 0.424], ["Ga", 0.0, 0.8333, 0.424], ["Ga", 1.0, 0.3333, 0.424], ["N", 0.0, 0.5, 0.4106], ["N", 0.1667, 0.8333, 0.4106], ["N", 0.0, 0.0, 0.4106], ["N", 0.1667, 0.3333, 0.4106], ["N", 0.3333, 0.6667, 0.4106], ["N", 0.3333, 0.1667, 0.4106], ["N", 0.5, 0.5, 0.4106], ["N", 0.6667, 0.8333, 0.4106], ["N", 0.5, 0.0, 0.4106], ["N", 0.6667, 0.3333, 0.4106], ["N", 0.8333, 0.6667, 0.4106], ["N", 0.8333, 0.1667, 0.4106], ["Ga", 0.0, 0.5, 0.3697], ["Ga", 0.1667, 0.8333, 0.3697], ["Ga", 0.0, 0.0, 0.3697], ["Ga", 0.1667, 0.3333, 0.3697], ["Ga", 0.3333, 0.6667, 0.3697], ["Ga", 0.3333, 0.1667, 0.3697], ["Ga", 0.5, 0.5, 0.3697], ["Ga", 0.6667, 0.8333, 0.3697], ["Ga", 0.5, 0.0, 0.3697], ["Ga", 0.6667, 0.3333, 0.3697], ["Ga", 0.8333, 0.6667, 0.3697], ["Ga", 0.8333, 0.1667, 0.3697], ["N", 0.1667, 0.6667, 0.3563], ["N", 0.3333, 1.0, 0.3563], ["N", 0.1667, 0.1667, 0.3563], ["N", 0.3333, 0.5, 0.3563], ["N", 0.5, 0.8333, 0.3563], ["N", 0.5, 0.3333, 0.3563], ["N", 0.6667, 0.6667, 0.3563], ["N", 0.8333, 1.0, 0.3563], ["N", 0.6667, 0.1667, 0.3563], ["N", 0.8333, 0.5, 0.3563], ["N", 0.0, 0.8333, 0.3563], ["N", 1.0, 0.3333, 0.3563], ["H", 0.3333, 1.0, 0.3349], ["H", 0.1667, 0.1667, 0.3349], ["H", 0.3333, 0.5, 0.3349], ["H", 0.5, 0.8333, 0.3349], ["H", 0.6667, 0.6667, 0.3349], ["H", 0.6667, 0.1667, 0.3349], ["H", 0.8333, 0.5, 0.3349], ["H", 0.0, 0.8333, 0.3349], ["H", 1.0, 0.3333, 0.3349], ["Ga", 0.996, 0.4943, 0.0015], ["Ga", 0.1655, 0.8328, 0.9996], ["Ga", 0.9952, 0.9991, 0.9996], ["Ga", 0.1635, 0.3315, 0.0022], ["Ga", 0.3317, 0.6634, 0.0011], ["Ga", 0.3296, 0.1655, 0.9997], ["Ga", 0.4962, 0.4936, 0.997], ["Ga", 0.6672, 0.8336, 0.0067], ["Ga", 0.497, 0.0027, 0.0007], ["Ga", 0.6668, 0.3395, 0.9997], ["Ga", 0.8452, 0.6714, 0.9998], ["Ga", 0.8303, 0.1587, 0.9983], ["N", 0.1653, 0.6647, 0.0134], ["N", 0.3297, 0.0002, 0.014], ["N", 0.1619, 0.1629, 0.0139], ["N", 0.3357, 0.4998, 0.0138], ["N", 0.4991, 0.8339, 0.0136], ["N", 0.4974, 0.332, 0.0134], ["N", 0.6681, 0.6635, 0.0107], ["N", 0.831, 0.9982, 0.016], ["N", 0.6672, 0.1698, 0.0116], ["N", 0.8334, 0.5009, 0.0145], ["N", 0.0052, 0.8398, 0.0143], ["N", 0.9934, 0.3265, 0.0136], ["Ga", 0.1662, 0.6668, 0.0542], ["Ga", 0.332, 0.0003, 0.0543], ["Ga", 0.1661, 0.1653, 0.0542], ["Ga", 0.3344, 0.4998, 0.0543], ["Ga", 0.4987, 0.8337, 0.055], ["Ga", 0.4994, 0.3328, 0.0539], ["Ga", 0.6668, 0.6638, 0.054], ["Ga", 0.8351, 0.0017, 0.0557], ["Ga", 0.6676, 0.1679, 0.0533], ["Ga", 0.8332, 0.4998, 0.0546], ["Ga", 0.0014, 0.835, 0.0544], ["Ga", 0.9987, 0.3319, 0.0543], ["N", 0.0, 0.5, 0.0677], ["N", 0.1667, 0.8333, 0.0677], ["N", 0.0, 0.0, 0.0677], ["N", 0.1667, 0.3333, 0.0677], ["N", 0.3333, 0.6667, 0.0677], ["N", 0.3333, 0.1667, 0.0677], ["N", 0.5, 0.5, 0.0677], ["N", 0.6667, 0.8333, 0.0677], ["N", 0.5, 0.0, 0.0677], ["N", 0.6667, 0.3333, 0.0677], ["N", 0.8333, 0.6667, 0.0677], ["N", 0.8333, 0.1667, 0.0677], ["Ga", 0.0, 0.5, 0.1087], ["Ga", 0.1667, 0.8333, 0.1087], ["Ga", 0.0, 0.0, 0.1087], ["Ga", 0.1667, 0.3333, 0.1087], ["Ga", 0.3333, 0.6667, 0.1087], ["Ga", 0.3333, 0.1667, 0.1087], ["Ga", 0.5, 0.5, 0.1087], ["Ga", 0.6667, 0.8333, 0.1087], ["Ga", 0.5, 0.0, 0.1087], ["Ga", 0.6667, 0.3333, 0.1087], ["Ga", 0.8333, 0.6667, 0.1087], ["Ga", 0.8333, 0.1667, 0.1087], ["N", 0.1667, 0.6667, 0.1221], ["N", 0.3333, 1.0, 0.1221], ["N", 0.1667, 0.1667, 0.1221], ["N", 0.3333, 0.5, 0.1221], ["N", 0.5, 0.8333, 0.1221], ["N", 0.5, 0.3333, 0.1221], ["N", 0.6667, 0.6667, 0.1221], ["N", 0.8333, 1.0, 0.1221], ["N", 0.6667, 0.1667, 0.1221], ["N", 0.8333, 0.5, 0.1221], ["N", 0.0, 0.8333, 0.1221], ["N", 1.0, 0.3333, 0.1221], ["Ga", 0.1667, 0.6667, 0.163], ["Ga", 0.3333, 1.0, 0.163], ["Ga", 0.1667, 0.1667, 0.163], ["Ga", 0.3333, 0.5, 0.163], ["Ga", 0.5, 0.8333, 0.163], ["Ga", 0.5, 0.3333, 0.163], ["Ga", 0.6667, 0.6667, 0.163], ["Ga", 0.8333, 1.0, 0.163], ["Ga", 0.6667, 0.1667, 0.163], ["Ga", 0.8333, 0.5, 0.163], ["Ga", 0.0, 0.8333, 0.163], ["Ga", 1.0, 0.3333, 0.163], ["N", 0.0, 0.5, 0.1764], ["N", 0.1667, 0.8333, 0.1764], ["N", 0.0, 0.0, 0.1764], ["N", 0.1667, 0.3333, 0.1764], ["N", 0.3333, 0.6667, 0.1764], ["N", 0.3333, 0.1667, 0.1764], ["N", 0.5, 0.5, 0.1764], ["N", 0.6667, 0.8333, 0.1764], ["N", 0.5, 0.0, 0.1764], ["N", 0.6667, 0.3333, 0.1764], ["N", 0.8333, 0.6667, 0.1764], ["N", 0.8333, 0.1667, 0.1764], ["Ga", 0.0, 0.5, 0.2174], ["Ga", 0.1667, 0.8333, 0.2174], ["Ga", 0.0, 0.0, 0.2174], ["Ga", 0.1667, 0.3333, 0.2174], ["Ga", 0.3333, 0.6667, 0.2174], ["Ga", 0.3333, 0.1667, 0.2174], ["Ga", 0.5, 0.5, 0.2174], ["Ga", 0.6667, 0.8333, 0.2174], ["Ga", 0.5, 0.0, 0.2174], ["Ga", 0.6667, 0.3333, 0.2174], ["Ga", 0.8333, 0.6667, 0.2174], ["Ga", 0.8333, 0.1667, 0.2174], ["N", 0.1667, 0.6667, 0.2308], ["N", 0.3333, 1.0, 0.2308], ["N", 0.1667, 0.1667, 0.2308], ["N", 0.3333, 0.5, 0.2308], ["N", 0.5, 0.8333, 0.2308], ["N", 0.5, 0.3333, 0.2308], ["N", 0.6667, 0.6667, 0.2308], ["N", 0.8333, 1.0, 0.2308], ["N", 0.6667, 0.1667, 0.2308], ["N", 0.8333, 0.5, 0.2308], ["N", 0.0, 0.8333, 0.2308], ["N", 1.0, 0.3333, 0.2308], ["H", 0.3333, 1.0, 0.2521], ["H", 0.1667, 0.1667, 0.2521], ["H", 0.3333, 0.5, 0.2521], ["H", 0.5, 0.8333, 0.2521], ["H", 0.6667, 0.6667, 0.2521], ["H", 0.6667, 0.1667, 0.2521], ["H", 0.8333, 0.5, 0.2521], ["H", 0.0, 0.8333, 0.2521], ["H", 1.0, 0.3333, 0.2521], ["O", 0.7009, 0.835, 0.6249], ["O", 0.892, 0.6746, 0.6239], ["O", 0.6642, 0.9526, 0.8464], ["O", 0.6153, 0.7217, 0.8344], ["O", 0.5527, 0.2795, 0.8493], ["B", 0.2862, 0.891, 0.75], ["O", 0.9569, 0.9798, 0.6253], ["O", 0.1488, 0.2083, 0.7032], ["O", 0.6808, 0.3802, 0.623], ["O", 0.1517, 0.6272, 0.9162], ["O", 0.4521, 0.3646, 0.9107], ["B", 0.6971, 0.8483, 0.8489], ["O", 0.8349, 0.8934, 0.6666], ["O", 0.7371, 0.294, 0.8215], ["B", 0.9465, 0.9231, 0.8683], ["O", 0.3292, 0.3134, 0.7876], ["Ta", 0.819, 0.8736, 0.7437], ["B", 0.5906, 0.7302, 0.6966], ["B", 0.8268, 0.9848, 0.9536], ["O", 0.1395, 0.5068, 0.7615], ["B", 0.9769, 0.2371, 0.6369], ["O", 0.7997, 0.3265, 0.6972], ["O", 0.1388, 0.6308, 0.8026], ["O", 0.203, 0.8243, 0.9606], ["O", 0.675, 0.6535, 0.9235], ["O", 0.1423, 0.8097, 0.6237], ["O", 0.9883, 0.1817, 0.6618], ["O", 0.2406, 0.6965, 0.676], ["B", 0.0703, 0.5327, 0.7821], ["Ta", 0.4014, 0.8636, 0.6913], ["O", 0.0248, 0.4656, 0.7181], ["O", 0.3927, 0.1481, 0.7023], ["Ta", 0.1198, 0.7944, 0.8043], ["B", 0.324, 0.928, 0.9008], ["O", 0.1664, 0.8113, 0.765], ["O", 0.1904, 0.8706, 0.8915], ["Ta", 0.6454, 0.467, 0.9302], ["O", 0.8492, 0.7313, 0.7575], ["O", 0.7271, 0.5141, 0.7822], ["B", 0.1284, 0.8474, 0.8655], ["O", 0.4575, 0.9847, 0.9637], ["O", 0.9317, 0.9655, 0.9636], ["O", 0.8704, 0.0429, 0.7615], ["Ta", 0.0061, 0.6234, 0.9402], ["Ta", 0.3298, 0.6445, 0.925], ["O", 0.3496, 0.6674, 0.9628], ["O", 0.5423, 0.0708, 0.8346], ["O", 0.8476, 0.5528, 0.9186], ["O", 0.675, 0.3986, 0.9632], ["O", 0.1836, 0.8198, 0.8427], ["Ta", 0.5268, 0.7209, 0.8008], ["B", 0.6104, 0.505, 0.687], ["B", 0.3569, 0.4248, 0.7715], ["B", 0.0192, 0.6859, 0.6257], ["O", 0.0008, 0.8381, 0.8632], ["Ta", 0.3285, 0.2807, 0.7154], ["O", 0.6819, 0.4963, 0.6645], ["O", 0.9902, 0.4829, 0.963], ["O", 0.0297, 0.561, 0.6244], ["B", 0.829, 0.6469, 0.7805], ["O", 0.3946, 0.5502, 0.7858], ["O", 0.5112, 0.7807, 0.6853], ["B", 0.3624, 0.412, 0.651], ["O", 0.6669, 0.7992, 0.7199], ["O", 0.6404, 0.3234, 0.9056], ["B", 0.8265, 0.8986, 0.6377], ["O", 0.3612, 0.3065, 0.6678], ["O", 0.9531, 0.9502, 0.7154], ["O", 0.1592, 0.0194, 0.6669], ["B", 0.6116, 0.215, 0.834], ["B", 0.6491, 0.3767, 0.6496], ["B", 0.3398, 0.8965, 0.951], ["O", 0.9279, 0.4626, 0.7805], ["O", 0.9865, 0.2732, 0.7463], ["Ta", 0.4715, 0.2344, 0.8847], ["O", 0.1033, 0.345, 0.6251], ["Ta", 0.6089, 0.2334, 0.7073], ["O", 0.1721, 0.3342, 0.9646], ["O", 0.9274, 0.7148, 0.802], ["O", 0.1642, 0.18, 0.9148], ["Ta", 0.2928, 0.3149, 0.9408], ["O", 0.2766, 0.1695, 0.874], ["O", 0.9327, 0.6981, 0.9662], ["O", 0.3595, 0.4247, 0.7427], ["O", 0.4794, 0.4682, 0.9585], ["O", 0.7985, 0.0856, 0.963], ["O", 0.3566, 0.8674, 0.9226], ["O", 0.7767, 0.1875, 0.7734], ["O", 0.5561, 0.4035, 0.7074], ["Ta", 0.1852, 0.5496, 0.6508], ["O", 0.2994, 0.4776, 0.664], ["Ta", 0.3431, 0.145, 0.781], ["O", 0.7315, 0.8894, 0.9345], ["B", 0.6459, 0.7605, 0.9234], ["O", 0.43, 0.0503, 0.8913], ["O", 0.3103, 0.6501, 0.6223], ["B", 0.943, 0.4042, 0.6947], ["O", 0.4798, 0.8568, 0.8122], ["O", 0.4208, 0.4394, 0.6253], ["O", 0.6437, 0.2849, 0.7446], ["O", 0.5738, 0.248, 0.6638], ["O", 0.5634, 0.0455, 0.7049], ["B", 0.5644, 0.963, 0.8311], ["B", 0.1561, 0.1359, 0.8883], ["O", 0.3052, 0.8412, 0.725], ["Ta", 0.0133, 0.044, 0.6792], ["O", 0.3888, 0.9658, 0.661], ["B", 0.8766, 0.1713, 0.7609], ["O", 0.006, 0.4285, 0.6699], ["O", 0.0247, 0.057, 0.8766], ["O", 0.8056, 0.8643, 0.8639], ["O", 0.3153, 0.1811, 0.9618], ["O", 0.3552, 0.146, 0.6219], ["O", 0.5829, 0.6124, 0.6872], ["O", 0.6617, 0.7981, 0.7755], ["O", 0.2838, 0.4673, 0.9174], ["O", 0.5264, 0.2352, 0.7934], ["B", 0.0463, 0.4137, 0.7419], ["O", 0.52, 0.7379, 0.9117], ["Ta", 0.3574, 0.1209, 0.6593], ["Ta", 0.7295, 0.333, 0.7823], ["O", 0.8522, 0.1845, 0.6241], ["O", 0.3842, 0.0153, 0.7604], ["O", 0.2086, 0.0018, 0.8035], ["O", 0.2688, 0.1566, 0.7455]]}, "structure_after_r2scan": {"lattice_angstrom": [[9.567, 5.524, 0.0], [-9.567, 5.524, 0.0], [0.0, 0.0, 47.795]], "sites_fractional": [["Ga", 0.0037, 0.5053, 0.5865], ["Ga", 0.1681, 0.8361, 0.5861], ["Ga", 0.9981, 0.9986, 0.587], ["Ga", 0.1638, 0.3377, 0.5876], ["Ga", 0.3325, 0.6675, 0.5851], ["Ga", 0.337, 0.17, 0.5861], ["Ga", 0.4934, 0.4955, 0.5895], ["Ga", 0.6768, 0.836, 0.5886], ["Ga", 0.5019, 0.0008, 0.5806], ["Ga", 0.6707, 0.3397, 0.5863], ["Ga", 0.8387, 0.6673, 0.5879], ["Ga", 0.8387, 0.1706, 0.5871], ["N", 0.1696, 0.6709, 0.5717], ["N", 0.335, 0.001, 0.5727], ["N", 0.1677, 0.1699, 0.5752], ["N", 0.3323, 0.4988, 0.5734], ["N", 0.5068, 0.8348, 0.5745], ["N", 0.5021, 0.3358, 0.5735], ["N", 0.6654, 0.6618, 0.5758], ["N", 0.8345, 0.0036, 0.5728], ["N", 0.6693, 0.169, 0.5742], ["N", 0.8372, 0.502, 0.5725], ["N", 0.0016, 0.8368, 0.5725], ["N", 0.0004, 0.3385, 0.5727], ["Ga", 0.1663, 0.6668, 0.5321], ["Ga", 0.3316, 0.9994, 0.5318], ["Ga", 0.166, 0.1671, 0.5335], ["Ga", 0.3332, 0.4988, 0.5329], ["Ga", 0.5015, 0.832, 0.5325], ["Ga", 0.5007, 0.3347, 0.533], ["Ga", 0.6665, 0.665, 0.5341], ["Ga", 0.8335, 0.0003, 0.5328], ["Ga", 0.6692, 0.1689, 0.5324], ["Ga", 0.8348, 0.5012, 0.5326], ["Ga", 0.9995, 0.8335, 0.5326], ["Ga", 0.0004, 0.3347, 0.5326], ["N", 0.0, 0.5, 0.5193], ["N", 0.1667, 0.8333, 0.5193], ["N", 0.0, 0.0, 0.5193], ["N", 0.1667, 0.3333, 0.5193], ["N", 0.3333, 0.6667, 0.5193], ["N", 0.3333, 0.1667, 0.5193], ["N", 0.5, 0.5, 0.5193], ["N", 0.6667, 0.8333, 0.5193], ["N", 0.5, 0.0, 0.5193], ["N", 0.6667, 0.3333, 0.5193], ["N", 0.8333, 0.6667, 0.5193], ["N", 0.8333, 0.1667, 0.5193], ["Ga", 0.0, 0.5, 0.4784], ["Ga", 0.1667, 0.8333, 0.4784], ["Ga", 0.0, 0.0, 0.4784], ["Ga", 0.1667, 0.3333, 0.4784], ["Ga", 0.3333, 0.6667, 0.4784], ["Ga", 0.3333, 0.1667, 0.4784], ["Ga", 0.5, 0.5, 0.4784], ["Ga", 0.6667, 0.8333, 0.4784], ["Ga", 0.5, 0.0, 0.4784], ["Ga", 0.6667, 0.3333, 0.4784], ["Ga", 0.8333, 0.6667, 0.4784], ["Ga", 0.8333, 0.1667, 0.4784], ["N", 0.1667, 0.6667, 0.465], ["N", 0.3333, 1.0, 0.465], ["N", 0.1667, 0.1667, 0.465], ["N", 0.3333, 0.5, 0.465], ["N", 0.5, 0.8333, 0.465], ["N", 0.5, 0.3333, 0.465], ["N", 0.6667, 0.6667, 0.465], ["N", 0.8333, 1.0, 0.465], ["N", 0.6667, 0.1667, 0.465], ["N", 0.8333, 0.5, 0.465], ["N", 0.0, 0.8333, 0.465], ["N", 1.0, 0.3333, 0.465], ["Ga", 0.1667, 0.6667, 0.424], ["Ga", 0.3333, 1.0, 0.424], ["Ga", 0.1667, 0.1667, 0.424], ["Ga", 0.3333, 0.5, 0.424], ["Ga", 0.5, 0.8333, 0.424], ["Ga", 0.5, 0.3333, 0.424], ["Ga", 0.6667, 0.6667, 0.424], ["Ga", 0.8333, 1.0, 0.424], ["Ga", 0.6667, 0.1667, 0.424], ["Ga", 0.8333, 0.5, 0.424], ["Ga", 0.0, 0.8333, 0.424], ["Ga", 1.0, 0.3333, 0.424], ["N", 0.0, 0.5, 0.4106], ["N", 0.1667, 0.8333, 0.4106], ["N", 0.0, 0.0, 0.4106], ["N", 0.1667, 0.3333, 0.4106], ["N", 0.3333, 0.6667, 0.4106], ["N", 0.3333, 0.1667, 0.4106], ["N", 0.5, 0.5, 0.4106], ["N", 0.6667, 0.8333, 0.4106], ["N", 0.5, 0.0, 0.4106], ["N", 0.6667, 0.3333, 0.4106], ["N", 0.8333, 0.6667, 0.4106], ["N", 0.8333, 0.1667, 0.4106], ["Ga", 0.0, 0.5, 0.3697], ["Ga", 0.1667, 0.8333, 0.3697], ["Ga", 0.0, 0.0, 0.3697], ["Ga", 0.1667, 0.3333, 0.3697], ["Ga", 0.3333, 0.6667, 0.3697], ["Ga", 0.3333, 0.1667, 0.3697], ["Ga", 0.5, 0.5, 0.3697], ["Ga", 0.6667, 0.8333, 0.3697], ["Ga", 0.5, 0.0, 0.3697], ["Ga", 0.6667, 0.3333, 0.3697], ["Ga", 0.8333, 0.6667, 0.3697], ["Ga", 0.8333, 0.1667, 0.3697], ["N", 0.1667, 0.6667, 0.3563], ["N", 0.3333, 1.0, 0.3563], ["N", 0.1667, 0.1667, 0.3563], ["N", 0.3333, 0.5, 0.3563], ["N", 0.5, 0.8333, 0.3563], ["N", 0.5, 0.3333, 0.3563], ["N", 0.6667, 0.6667, 0.3563], ["N", 0.8333, 1.0, 0.3563], ["N", 0.6667, 0.1667, 0.3563], ["N", 0.8333, 0.5, 0.3563], ["N", 0.0, 0.8333, 0.3563], ["N", 1.0, 0.3333, 0.3563], ["H", 0.3333, 1.0, 0.3349], ["H", 0.1667, 0.1667, 0.3349], ["H", 0.3333, 0.5, 0.3349], ["H", 0.5, 0.8333, 0.3349], ["H", 0.6667, 0.6667, 0.3349], ["H", 0.6667, 0.1667, 0.3349], ["H", 0.8333, 0.5, 0.3349], ["H", 0.0, 0.8333, 0.3349], ["H", 1.0, 0.3333, 0.3349], ["Ga", 0.9963, 0.4946, 0.0016], ["Ga", 0.1665, 0.8324, 0.9997], ["Ga", 0.9969, 0.9988, 0.0001], ["Ga", 0.1641, 0.3306, 0.0018], ["Ga", 0.3317, 0.6621, 0.0016], ["Ga", 0.33, 0.1646, 0.9999], ["Ga", 0.4962, 0.4928, 0.9976], ["Ga", 0.6662, 0.8312, 0.9998], ["Ga", 0.4976, 0.0008, 0.0009], ["Ga", 0.6663, 0.3383, 0.0002], ["Ga", 0.8444, 0.6709, 0.0001], ["Ga", 0.8297, 0.1599, 0.9991], ["N", 0.1655, 0.6644, 0.0136], ["N", 0.3303, 0.9992, 0.014], ["N", 0.1629, 0.163, 0.0141], ["N", 0.3353, 0.4982, 0.0139], ["N", 0.5013, 0.8321, 0.0128], ["N", 0.4974, 0.3312, 0.0137], ["N", 0.6678, 0.6635, 0.0104], ["N", 0.8275, 0.9936, 0.0148], ["N", 0.6662, 0.169, 0.0121], ["N", 0.8335, 0.5004, 0.0145], ["N", 0.006, 0.8389, 0.0143], ["N", 0.9946, 0.327, 0.0136], ["Ga", 0.1662, 0.6669, 0.0543], ["Ga", 0.3321, 0.0002, 0.0543], ["Ga", 0.1662, 0.1655, 0.0543], ["Ga", 0.3342, 0.4995, 0.0544], ["Ga", 0.5004, 0.8336, 0.0542], ["Ga", 0.4993, 0.3329, 0.054], ["Ga", 0.6667, 0.6654, 0.0533], ["Ga", 0.8332, 0.9996, 0.0547], ["Ga", 0.6672, 0.1677, 0.0536], ["Ga", 0.8332, 0.5, 0.0546], ["Ga", 0.0015, 0.8349, 0.0545], ["Ga", 0.999, 0.3321, 0.0544], ["N", 0.0, 0.5, 0.0677], ["N", 0.1667, 0.8333, 0.0677], ["N", 0.0, 0.0, 0.0677], ["N", 0.1667, 0.3333, 0.0677], ["N", 0.3333, 0.6667, 0.0677], ["N", 0.3333, 0.1667, 0.0677], ["N", 0.5, 0.5, 0.0677], ["N", 0.6667, 0.8333, 0.0677], ["N", 0.5, 0.0, 0.0677], ["N", 0.6667, 0.3333, 0.0677], ["N", 0.8333, 0.6667, 0.0677], ["N", 0.8333, 0.1667, 0.0677], ["Ga", 0.0, 0.5, 0.1087], ["Ga", 0.1667, 0.8333, 0.1087], ["Ga", 0.0, 0.0, 0.1087], ["Ga", 0.1667, 0.3333, 0.1087], ["Ga", 0.3333, 0.6667, 0.1087], ["Ga", 0.3333, 0.1667, 0.1087], ["Ga", 0.5, 0.5, 0.1087], ["Ga", 0.6667, 0.8333, 0.1087], ["Ga", 0.5, 0.0, 0.1087], ["Ga", 0.6667, 0.3333, 0.1087], ["Ga", 0.8333, 0.6667, 0.1087], ["Ga", 0.8333, 0.1667, 0.1087], ["N", 0.1667, 0.6667, 0.1221], ["N", 0.3333, 1.0, 0.1221], ["N", 0.1667, 0.1667, 0.1221], ["N", 0.3333, 0.5, 0.1221], ["N", 0.5, 0.8333, 0.1221], ["N", 0.5, 0.3333, 0.1221], ["N", 0.6667, 0.6667, 0.1221], ["N", 0.8333, 1.0, 0.1221], ["N", 0.6667, 0.1667, 0.1221], ["N", 0.8333, 0.5, 0.1221], ["N", 0.0, 0.8333, 0.1221], ["N", 1.0, 0.3333, 0.1221], ["Ga", 0.1667, 0.6667, 0.163], ["Ga", 0.3333, 1.0, 0.163], ["Ga", 0.1667, 0.1667, 0.163], ["Ga", 0.3333, 0.5, 0.163], ["Ga", 0.5, 0.8333, 0.163], ["Ga", 0.5, 0.3333, 0.163], ["Ga", 0.6667, 0.6667, 0.163], ["Ga", 0.8333, 1.0, 0.163], ["Ga", 0.6667, 0.1667, 0.163], ["Ga", 0.8333, 0.5, 0.163], ["Ga", 0.0, 0.8333, 0.163], ["Ga", 1.0, 0.3333, 0.163], ["N", 0.0, 0.5, 0.1764], ["N", 0.1667, 0.8333, 0.1764], ["N", 0.0, 0.0, 0.1764], ["N", 0.1667, 0.3333, 0.1764], ["N", 0.3333, 0.6667, 0.1764], ["N", 0.3333, 0.1667, 0.1764], ["N", 0.5, 0.5, 0.1764], ["N", 0.6667, 0.8333, 0.1764], ["N", 0.5, 0.0, 0.1764], ["N", 0.6667, 0.3333, 0.1764], ["N", 0.8333, 0.6667, 0.1764], ["N", 0.8333, 0.1667, 0.1764], ["Ga", 0.0, 0.5, 0.2174], ["Ga", 0.1667, 0.8333, 0.2174], ["Ga", 0.0, 0.0, 0.2174], ["Ga", 0.1667, 0.3333, 0.2174], ["Ga", 0.3333, 0.6667, 0.2174], ["Ga", 0.3333, 0.1667, 0.2174], ["Ga", 0.5, 0.5, 0.2174], ["Ga", 0.6667, 0.8333, 0.2174], ["Ga", 0.5, 0.0, 0.2174], ["Ga", 0.6667, 0.3333, 0.2174], ["Ga", 0.8333, 0.6667, 0.2174], ["Ga", 0.8333, 0.1667, 0.2174], ["N", 0.1667, 0.6667, 0.2308], ["N", 0.3333, 1.0, 0.2308], ["N", 0.1667, 0.1667, 0.2308], ["N", 0.3333, 0.5, 0.2308], ["N", 0.5, 0.8333, 0.2308], ["N", 0.5, 0.3333, 0.2308], ["N", 0.6667, 0.6667, 0.2308], ["N", 0.8333, 1.0, 0.2308], ["N", 0.6667, 0.1667, 0.2308], ["N", 0.8333, 0.5, 0.2308], ["N", 0.0, 0.8333, 0.2308], ["N", 1.0, 0.3333, 0.2308], ["H", 0.3333, 1.0, 0.2521], ["H", 0.1667, 0.1667, 0.2521], ["H", 0.3333, 0.5, 0.2521], ["H", 0.5, 0.8333, 0.2521], ["H", 0.6667, 0.6667, 0.2521], ["H", 0.6667, 0.1667, 0.2521], ["H", 0.8333, 0.5, 0.2521], ["H", 0.0, 0.8333, 0.2521], ["H", 1.0, 0.3333, 0.2521], ["O", 0.7165, 0.8408, 0.6257], ["O", 0.8983, 0.6707, 0.6236], ["O", 0.699, 0.9573, 0.8384], ["O", 0.6238, 0.7149, 0.8326], ["O", 0.5615, 0.2693, 0.8493], ["B", 0.3372, 0.8816, 0.7512], ["O", 0.9715, 0.9843, 0.6246], ["O", 0.1715, 0.2204, 0.7051], ["O", 0.7004, 0.3636, 0.623], ["O", 0.1497, 0.6233, 0.9161], ["O", 0.4591, 0.3606, 0.9112], ["B", 0.7244, 0.8485, 0.8418], ["O", 0.8575, 0.9021, 0.667], ["O", 0.754, 0.3027, 0.8222], ["B", 0.9775, 0.9251, 0.8616], ["O", 0.3304, 0.289, 0.7897], ["Ta", 0.8255, 0.8622, 0.7454], ["B", 0.6153, 0.7235, 0.694], ["B", 0.8201, 0.9799, 0.9594], ["O", 0.1455, 0.4527, 0.7635], ["B", 0.9909, 0.2382, 0.6374], ["O", 0.8209, 0.3313, 0.6978], ["O", 0.1591, 0.5929, 0.8038], ["O", 0.2026, 0.8233, 0.9605], ["O", 0.6796, 0.6544, 0.9274], ["O", 0.1484, 0.8106, 0.624], ["O", 0.0042, 0.1874, 0.663], ["O", 0.265, 0.6969, 0.6769], ["B", 0.0864, 0.4979, 0.783], ["Ta", 0.4339, 0.8628, 0.6907], ["O", 0.0486, 0.4416, 0.7188], ["O", 0.4131, 0.1476, 0.7031], ["Ta", 0.1601, 0.769, 0.8051], ["B", 0.3354, 0.9276, 0.9009], ["O", 0.2288, 0.7876, 0.7678], ["O", 0.2052, 0.8743, 0.8899], ["Ta", 0.6489, 0.464, 0.9311], ["O", 0.8849, 0.7447, 0.7604], ["O", 0.7564, 0.5179, 0.7813], ["B", 0.1586, 0.8453, 0.8628], ["O", 0.457, 0.9816, 0.9639], ["O", 0.939, 0.9762, 0.9636], ["O", 0.8607, 0.0173, 0.7669], ["Ta", 0.0074, 0.6253, 0.9405], ["Ta", 0.3259, 0.6385, 0.9255], ["O", 0.3363, 0.6551, 0.9632], ["O", 0.5661, 0.0698, 0.8328], ["O", 0.8499, 0.5545, 0.9185], ["O", 0.6748, 0.389, 0.9632], ["O", 0.219, 0.799, 0.844], ["Ta", 0.5256, 0.7041, 0.7999], ["B", 0.631, 0.4986, 0.6858], ["B", 0.3646, 0.4054, 0.7748], ["B", 0.0268, 0.6847, 0.6259], ["O", 0.0439, 0.852, 0.8549], ["Ta", 0.3498, 0.2789, 0.717], ["O", 0.7058, 0.4864, 0.6643], ["O", 0.9896, 0.4842, 0.9631], ["O", 0.0408, 0.5622, 0.6246], ["B", 0.8659, 0.6477, 0.781], ["O", 0.3912, 0.5246, 0.79], ["O", 0.5461, 0.7855, 0.6825], ["B", 0.3793, 0.4114, 0.6515], ["O", 0.6849, 0.7788, 0.7187], ["O", 0.6501, 0.3237, 0.9057], ["B", 0.8444, 0.9052, 0.6379], ["O", 0.3804, 0.3081, 0.6685], ["O", 0.9613, 0.964, 0.7181], ["O", 0.1722, 0.0234, 0.67], ["B", 0.6287, 0.214, 0.8338], ["B", 0.6679, 0.3657, 0.6495], ["B", 0.3403, 0.8931, 0.9511], ["O", 0.9465, 0.4485, 0.7795], ["O", 0.9664, 0.2348, 0.7452], ["Ta", 0.4835, 0.2317, 0.8847], ["O", 0.1164, 0.3458, 0.6254], ["Ta", 0.6301, 0.2327, 0.7073], ["O", 0.1748, 0.3298, 0.9643], ["O", 0.9701, 0.6986, 0.801], ["O", 0.1711, 0.1745, 0.9142], ["Ta", 0.2961, 0.3102, 0.9407], ["O", 0.2889, 0.1654, 0.874], ["O", 0.9295, 0.6974, 0.9661], ["O", 0.3848, 0.4148, 0.7461], ["O", 0.4796, 0.4643, 0.9589], ["O", 0.7995, 0.0895, 0.9636], ["O", 0.3585, 0.8621, 0.9229], ["O", 0.7778, 0.1717, 0.7774], ["O", 0.5781, 0.4043, 0.7074], ["Ta", 0.2024, 0.5515, 0.6512], ["O", 0.3147, 0.4773, 0.6639], ["Ta", 0.359, 0.1303, 0.781], ["O", 0.6919, 0.8467, 0.9545], ["B", 0.6331, 0.7443, 0.9328], ["O", 0.445, 0.0494, 0.8923], ["O", 0.3238, 0.654, 0.6224], ["B", 0.9644, 0.4012, 0.6954], ["O", 0.4905, 0.8519, 0.8099], ["O", 0.4377, 0.4391, 0.6258], ["O", 0.6633, 0.2806, 0.7448], ["O", 0.5865, 0.2393, 0.6638], ["O", 0.5901, 0.0475, 0.7039], ["B", 0.5874, 0.9635, 0.8265], ["B", 0.1674, 0.1296, 0.8879], ["O", 0.3608, 0.8297, 0.727], ["Ta", 0.0293, 0.0536, 0.6821], ["O", 0.401, 0.9631, 0.6623], ["B", 0.8683, 0.1461, 0.7639], ["O", 0.0232, 0.4355, 0.6701], ["O", 0.0371, 0.046, 0.8759], ["O", 0.8418, 0.863, 0.8528], ["O", 0.3181, 0.1773, 0.9619], ["O", 0.3598, 0.142, 0.6229], ["O", 0.6028, 0.6057, 0.6833], ["O", 0.6538, 0.7646, 0.773], ["O", 0.289, 0.4645, 0.9172], ["O", 0.5422, 0.2344, 0.793], ["B", 0.0505, 0.3757, 0.7424], ["O", 0.5256, 0.7399, 0.9174], ["Ta", 0.3696, 0.1178, 0.6603], ["Ta", 0.7464, 0.3321, 0.7826], ["O", 0.8657, 0.1827, 0.6248], ["O", 0.4153, 0.0153, 0.759], ["O", 0.2368, 0.9765, 0.8028], ["O", 0.2839, 0.1456, 0.7458]]}, "definitions": "The barrier for holes is the channel's valence edge less the insulator's, and that for electrons is the insulator's conduction edge less the channel's. By our own rule, the glass's valence edge passes over one filled level for every 20 anions, which in oxides usually puts it 0.2 to 0.7 eV under the highest, and with nitrogen can put it further. Its conduction edge passes over up to as many empty levels that are spread over fewer than ten atoms.", "run_times": ["r²SCAN and HSE06 on the channel's crystal (4 atoms): 11 s on 16 vCPUs (Intel Xeon).", "melt, quench and vibrations of the glass with PET-MAD, 6 runs (116 atoms): 1,143 to 2,749 s each on 4 vCPUs (AMD EPYC, Intel Xeon).", "r²SCAN relaxation of the glass in the DFT code, 6 runs (116 atoms): 215 to 746 s each on 16 vCPUs (AMD EPYC, Intel Xeon).", "levels of the glass in the DFT code, once with HSE06 and twice with dielectric-dependent PBE0, 6 runs (116 atoms): 225 to 488 s each on 16 vCPUs (AMD EPYC, Intel Xeon).", "melt and quench of the insulator on the channel with PET-MAD, 10 runs (293 atoms): 819 to 2,374 s each on 16 vCPUs (AMD EPYC, Intel Xeon).", "r²SCAN relaxation of the stack in the DFT code, 10 runs (383 atoms): 414 to 1,333 s each on 16 vCPUs (AMD EPYC, Intel Xeon)."]}